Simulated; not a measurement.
{"formula": "Ba2Mg12Ge7", "space_group": "P-3", "property": "spin–orbit splittings at the band edges", "method": {"name": "r²SCAN with spin–orbit coupling", "program": "dft", "known_error": "In our tests on 11 semiconductors with no atom heavier than tellurium, r²SCAN's split-off energies were typically 5% under the measured ones (in Carrier and Wei, arXiv:cond-mat/0403409), while its gaps are usually too narrow, and its spin splittings have had only one test against measurement (Sakano et al., arXiv:1205.3005)."}, "notes": ["The bands, and so the gap, were made self-consistent with spin–orbit coupling, with no atom moved.", "The crystal has an inversion, which with time reversal keeps every level twofold, so no band's spins are split."], "caution": "Some of these results are doubtful; see the notes after them.", "values": {"r²SCAN_gap_without_the_coupling_eV": 0.34, "r²SCAN_gap_with_the_coupling_eV": 0.31, "valence_top_at": "Γ", "conduction_bottom_at": "L", "valence_spin_splitting_meV": 0, "valence_spin_splitting_coefficient_α_eV_Å": 0, "conduction_spin_splitting_meV": 0, "conduction_spin_splitting_coefficient_α_eV_Å": 0}, "structure": {"cell": {"a": 11.098, "c": 4.438}, "sites": [["Ba", "2d", "1/3", "2/3", 0.2423], ["Mg", "6g", 0.0503, 0.4285, 0.7479], ["Mg", "6g", 0.1099, 0.2535, 0.2403], ["Ge", "1a", 0, 0, 0], ["Ge", "6g", 0.1133, 0.7038, 0.7445]], "relaxed_in": "r²SCAN", "starting_structure": "a calculated one from the Alexandria database"}, "ground_state": {"method": "r²SCAN", "program": "dft", "energy_above_hull_meV_per_atom": 15, "magnetic_order": "none"}, "notes_on_the_results": {"notes": ["Without the coupling, the valence edge at Γ has three levels within 146 meV. With it, the second pair of levels there lies 124 meV lower than the first, and the third 272 meV lower. The closest fit to one threefold level has a split-off energy of 181 meV. That doesn't count as a value, since without the coupling another level lies only 103 meV beyond them, and may be among those pairs.", "Without the coupling, the conduction edge isn't a threefold level that lies clear of the other bands, so it gets no split-off energy.", "The remaining notes are on the crystal's structure and ground state.", "In r²SCAN, a gap as narrow as this crystal's is often half the real one, or less."]}, "run_times": {"this_property": ["r²SCAN+SOC single point with band energies (21 atoms, 36 k-points, with a search for the band edges over many further k-points): 31 s on 16 vCPUs (AMD EPYC)."]}}